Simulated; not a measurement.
{"formula": "Ba2InRuO6", "space_group": "P-3m1", "property": "a calculation that gave no result", "of": {"calculation": "a slab", "settings": {"faces": 3, "most_electrons": 3000, "hybrid_electrons": 1650, "states": true, "thickness": 12, "hybrid": true}, "face": "(0 1 -1 1)", "cut": "1 of 2"}, "method": {"name": "a slab, for the crystal as relaxed in r²SCAN", "program": "dft"}, "notes": ["The remaining notes are on the crystal's structure and ground state.", "A real form can lie above another if it is made at high pressure or temperature. DFT can also misrank two forms, as r²SCAN puts rutile above anatase, and hcp Co above bcc.", "r²SCAN can choose the wrong magnetic order, or give one to a crystal that really has none."], "caution": "The crystal's structure or ground state is in some doubt; see the notes after the results.", "structure": {"cell": {"a": 5.862, "c": 14.509}, "sites": [["Ba", "2c", 0, 0, 0.2473], ["Ba", "2d", "1/3", "2/3", 0.0946], ["Ba", "2d", "1/3", "2/3", 0.4019], ["In", "1a", 0, 0, 0], ["In", "2d", "1/3", "2/3", 0.6514], ["Ru", "1b", 0, 0, 0.5], ["Ru", "2d", "1/3", "2/3", 0.8431], ["O", "6i", 0.1561, 0.8439, 0.5778], ["O", "6i", 0.1728, 0.8272, 0.9155], ["O", "6i", 0.513, 0.487, 0.2427]], "relaxed_in": "r²SCAN", "starting_structure": "a measured one from the Crystallography Open Database"}, "ground_state": {"method": "r²SCAN", "program": "dft", "energy_above_hull_meV_per_atom": 29, "magnetic_order": "antiferromagnetic"}, "notes_on_the_results": {"notes": ["The slab of (0 1 -1 1) gave no values. A run needed more time or memory than it was given.", "The remaining notes are on the crystal's structure and ground state.", "The crystal lies 29 meV per atom above another structure of this formula, one from Alexandria in space group Fm-3m.", "Without a U, the gap in r²SCAN of a compound with moments on an open d shell can be several times too narrow.", "The ground state leaves out spin–orbit coupling, which is strong on Ru, and can change or remove the moments, and with them the order and any gap."]}, "run_times": {"this_calculation": ["The learned potential PET-OMat, first guess at the structure, which DFT may not use (60 atoms): 12 s on 4 vCPUs (AMD EPYC).", "The learned potential PET-OMat, screening and relaxations of candidate slabs, 5 runs: from 8 s (at most 96 atoms) to 23 min (at most 200 atoms, 10 faces) on 16 vCPUs (AMD EPYC), summing to 30 min.", "r²SCAN single point, 15 runs (spin-polarised): from 29 s (60 atoms, 16 k-points) to 23 min (300 atoms, 4 k-points, cell with vacuum) on 16 vCPUs (AMD EPYC), summing to 79 min.", "r²SCAN single point (180 atoms, 20 k-points, spin-polarised, cell with vacuum): 31 min on 32 vCPUs (Intel Xeon).", "r²SCAN single point, out of memory, 2 runs (300 atoms, 20 k-points, spin-polarised, cell with vacuum): 16 to 56 s each on 16 vCPUs (AMD EPYC).", "r²SCAN relaxation in a fixed cell, 5 runs (spin-polarised, cell with vacuum): from 2.0 min (60 atoms, 6 k-points, 9 steps) to 13 min (180 atoms, 8 k-points, 7 steps) on 16 vCPUs (AMD EPYC), summing to 37 min.", "r²SCAN relaxation in a fixed cell, 2 runs (12 k-points, spin-polarised, cell with vacuum): 31 min (180 atoms, 9 steps) and 66 min (300 atoms, 6 steps) on 32 vCPUs (Intel Xeon).", "r²SCAN single point with band energies, 3 runs (spin-polarised): from 15 s (60 atoms, 8 k-points, bands at 1 k-point) to 21 min (180 atoms, 10 k-points, bands at 18 k-points, cell with vacuum) on 16 vCPUs (AMD EPYC), summing to 31 min.", "HSE06 single point with band energies (60 atoms, 8 k-points, bands at 3 k-points, spin-polarised): 88 s on 32 vCPUs (AMD EPYC).", "HSE06 single point (60 atoms, 6 k-points, spin-polarised, cell with vacuum): 4.4 min on 16 vCPUs (AMD EPYC).", "HSE06 single point (120 atoms, 6 k-points, spin-polarised, cell with vacuum): 11 min on 32 vCPUs (AMD EPYC).", "Together these used 124 vCPU-hours."]}}